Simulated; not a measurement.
{"formula": "Ag5Bi2O6", "space_group": "P-31m", "property": "magnetic ground state among collinear orders", "method": {"name": "r²SCAN", "program": "dft", "known_error": "On oxides and halides that come out as metals without a U in our tests, it told rightly whether a magnet has a net moment or is an antiferromagnet in 25 of 44, and gave moments to 32 of 38 that have no magnetic order. Its competing phases and elements may have used any of our builds. Put on one zero, their energies agreed within 0.13 meV per atom in nine of ten, but about one magnetic run in fifty ended in another state."}, "notes": ["The moments are spins alone, and a site's is that within a sphere whose radius is about 0.4 of its atom's shortest bond.", "The values with spin–orbit coupling rest on a further run, with no atom moved and the spins started along c. All the others leave it out.", "Without a U, r²SCAN can turn an insulating oxide or halide with moments into a metal.", "r²SCAN can give a metal moments that are too large, or that the real one lacks, and can choose the wrong order."], "caution": "Some of these results are doubtful; see the notes after them.", "values": {"magnetic_order": "ferromagnetic", "kind_of_order_is_decided_in_this_method": false, "net_moment_μB_per_formula_unit": 0.45, "magnetisation_T": 0.025, "site_moments_μB": {"O": 0.06}, "spin_polarisation_at_fermi_level_percent": -6, "with_spin_orbit": {"net_spin_moment_μB_per_formula_unit": 0.64}, "without_it_on_the_same_k_points": {"net_spin_moment_μB_per_formula_unit": 0.64}}, "structure": {"cell": {"a": 6.085, "c": 6.436}, "sites": [["Ag", "2e", 0, 0, 0.2338], ["Ag", "3f", 0.5, 0, 0], ["Bi", "2d", "1/3", "2/3", 0.5], ["O", "6k", 0.3738, 0, 0.302]], "relaxed_in": "r²SCAN", "starting_structure": "a calculated one, made by putting other elements into a structure from the Materials Project or the Crystallography Open Database and relaxing it with the learned potential PET-OMat"}, "ground_state": {"method": "r²SCAN", "program": "dft", "energy_above_hull_meV_per_atom": 19}, "notes_on_the_results": {"notes": ["The polarisation is averaged over about 0.1 eV, and is negative since it favours the minority spin.", "The magnetic order is undecided, since the lowest states are too close to rank with confidence. One of them has no moments, and the values are for another.", "This is the lowest state found from seven collinear starts. With the full k-points, and relaxed only where that promised a gain, the best other state, which has no moments, lies 0.2 meV per O higher.", "Its states at the Fermi level have no value with spin–orbit coupling, since the ground state and the further runs with it and without it don't all have the same net moment, which may or may not be the coupling's doing."]}}